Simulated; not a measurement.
{"formula": "Y2MgMnO6", "space_group": "P2_1/c", "property": "Bader charges", "method": {"name": "r²SCAN+U (U = 1.7 eV on Mn), with Bader's analysis of the density", "program": "our DFT code", "known_error": "In our tests on over 100 crystals, our DFT code's and VASP's mean charges of an element differed by 0.01 e in the median, and by about 0.3 e at most, in perchlorates, where our DFT code's match a calculation with all the electrons."}, "notes": ["A Bader charge is not an oxidation state: in a salt it's usually smaller, and in an alloy it also counts how the atoms share the space.", "Our own script averages the atoms' charges, and gives any maximum of the density on a bond between two like atoms of a non-metal or metalloid to those atoms.", "The remaining notes are on the crystal's structure and ground state.", "In our tests on oxides, the gap in r²SCAN with a U missed measured ones by 0.5 eV on average, and was about as often too wide as too narrow.", "r²SCAN+U can choose the wrong magnetic order, or give one to a crystal that really has none."], "caution": "The crystal's structure or ground state is in some doubt; see the notes after the results.", "structure": {"cell": {"a": 5.242, "b": 5.521, "c": 9.165, "beta": 124.85}, "sites": [["Y", "4e", 0.2319, 0.0665, 0.7488], ["Mg", "2a", 0, 0, 0], ["Mn", "2d", 0.5, 0, 0.5], ["O", "4e", 0.1545, 0.1888, 0.4489], ["O", "4e", 0.2595, 0.7093, 0.444], ["O", "4e", 0.3629, 0.0355, 0.2594]], "relaxed_in": "r²SCAN+U (U = 1.7 eV on Mn)", "starting_structure": "a calculated one from the Alexandria database"}, "values": {"mean_charges_e": {"Y": 2.24, "Mg": 1.75, "Mn": 2.0, "O": -1.37}, "mean_basin_volumes_Å3": {"Y": 12.0, "Mg": 4.3, "Mn": 6.5, "O": 12.3}}, "ground_state": {"method": "r²SCAN+U", "program": "our DFT code", "energy_above_hull_meV_per_atom": 0, "magnetic_order": "ferromagnetic", "kind_of_order_is_decided_in_this_method": false}, "notes_on_the_results": {"notes": ["The remaining notes are on the crystal's structure and ground state.", "The magnetic order is undecided, since the lowest states are too close to rank with confidence.", "The gap depends on the order: in r²SCAN+U and on the same k-points, another state, with opposed spins and no net moment, has a gap that is 0.16 eV wider."]}, "run_times": {"this_property": ["Our DFT code, r²SCAN+U single point with Bader charges (20 atoms, 192 k-points, spin-polarised): 35 s on 16 vCPUs (AMD EPYC)."]}}